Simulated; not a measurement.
{"formula": "Hf4InN", "space_group": "P2/m", "property": "electric field gradients and quadrupole couplings", "method": {"name": "r²SCAN", "program": "dft", "known_error": "In our tests on 74 crystals, 83 quadrupole couplings of various elements lay typically 10% from the measured ones, and within 25% four times in five, though small ones can be far off."}, "notes": ["The gradients are for atoms at rest. Vzz is the tensor's principal value of largest size. A coupling is the size of eQVzz/h, for the isotope's tabulated quadrupole moment Q (Stone, IAEA, INDC(NDS)-0833, 2021). A site's number counts its element's sites in the structure's order.", "Spin–orbit coupling is left out, which can move the gradients at and beside Hf and In. In our tests it moved some heavy elements' by next to nothing, and Bi's in Bi₂Se₃ by over half."], "caution": "Some of these results are doubtful; see the notes after them.", "structure": {"cell": {"a": 5.418, "b": 3.227, "c": 13.006, "beta": 98.61}, "sites": [["Hf", "1a", 0, 0, 0], ["Hf", "1e", 0.5, 0.5, 0], ["Hf", "2m", 0.1375, 0, 0.3981], ["Hf", "2m", 0.4442, 0, 0.2105], ["Hf", "2n", 0.0678, 0.5, 0.8041], ["In", "2n", 0.349, 0.5, 0.5997], ["N", "2m", 0.2896, 0, 0.8997]], "relaxed_in": "r²SCAN", "starting_structure": "a calculated one from the Alexandria database"}, "values": {"sites": {"Hf1": {"Vzz_1e21_V_per_m2": -21.8, "asymmetry": 0.49, "isotope": "177Hf", "quadrupole_coupling_size_MHz": 1778, "highest_NQR_line_MHz": 372}, "Hf2": {"Vzz_1e21_V_per_m2": 16.1, "asymmetry": 0.03, "isotope": "177Hf", "quadrupole_coupling_size_MHz": 1309, "highest_NQR_line_MHz": 280}, "Hf3": {"Vzz_1e21_V_per_m2": 14.8, "asymmetry": 0.3, "isotope": "177Hf", "quadrupole_coupling_size_MHz": 1209, "highest_NQR_line_MHz": 257}, "Hf4": {"Vzz_1e21_V_per_m2": -25.4, "asymmetry": 0.41, "isotope": "177Hf", "quadrupole_coupling_size_MHz": 2069, "highest_NQR_line_MHz": 436}, "Hf5": {"Vzz_1e21_V_per_m2": 21.2, "asymmetry": 0.03, "isotope": "177Hf", "quadrupole_coupling_size_MHz": 1726, "highest_NQR_line_MHz": 370}, "In": {"Vzz_1e21_V_per_m2": -8.9, "asymmetry": 0.84, "Vzz_axis": "at 44° to its shortest bond (to Hf)", "isotope": "115In", "quadrupole_coupling_size_MHz": 166, "highest_NQR_line_MHz": 26.0}, "N": {"Vzz_1e21_V_per_m2": -1.92, "asymmetry": 0.33, "isotope": "14N", "quadrupole_coupling_size_MHz": 0.947, "highest_NQR_line_MHz": 0.788}}}, "ground_state": {"method": "r²SCAN", "program": "dft", "energy_above_hull_meV_per_atom": 70, "magnetic_order": "none"}, "notes_on_the_results": {"notes": ["By Löwdin's projections, In's p orbital along the axis of Vzz holds 0.93 electrons, and the two across it 0.78 each on average. These counts move charge from anions to cations, so they compare only between sites with like neighbours, and to about 0.03 electron. In our tests an imbalance of under 0.2 electron followed the gradient poorly.", "At Hf1, Hf2, Hf3, Hf4, Hf5 and N, a coarser mesh of k-points may change the gradient by up to a quarter, or by 0.04 × 10²¹ V/m² where it is small.", "Where the asymmetry is near 1, Vzz's sign and axis say little."]}, "run_times": {"this_property": ["r²SCAN single point with electric field gradients, 2 runs (12 atoms): 24 s (420 k-points) and 49 s (800 k-points) on 16 vCPUs (AMD EPYC).", "r²SCAN single point (12 atoms, 420 k-points): 33 s on 16 vCPUs (AMD EPYC).", "Together these used 28 vCPU-minutes."]}}